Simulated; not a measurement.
{"material": "amorphous SiO₂/largely crystalline HfO₂ with an oxide layer of 75% Ta and 25% In", "family": "dipole layers between amorphous silica and largely crystalline hafnia", "design": {"dopant": "In", "codopant": "Ta", "share": 75}, "added_cations_1e14_per_cm2": {"In": 1.81, "Ta": 5.44}, "method": "Learned potentials made this structure. NEP89 quenched the two films, and PET-MAD relaxed them, and then, with every mass set to 25 u, melted the middle of the stack at 5000 K, held it at 3200 K for 4.5 ps, cooled it to 1400 K in 9 ps and then to 100 K, and relaxed it. r²SCAN at 500 eV (PAW, Γ point, dipole correction) then relaxed it for up to 12 steps, towards 0.12 eV/Å. Atoms tagged 0 stayed where the potentials put them, and those tagged 2 moved as one body. The undoped stacks' and crystalline oxides' values were calculated beforehand in the DFT code, with the same PAW files. A threshold shift is the vacuum step of a blank, which is the same stack with a layer of HfO₂, less this stack's.", "check_against_measurements": "This method missed its check: for six elements, differences between mean shifts were 0.32 V off, where 0.25 was allowed and predicting no change gives 0.44. That supports a large change's direction, and not its size. The other quantities are unchecked. No measured shift was compared for In.", "limits": "There is no silicon channel, gate metal or fixed charge, and the layer was put at the interface by hand. The potentials have no explicit long-range electrostatics. PET-MAD's energies favour large dipoles more than r²SCAN's do, so it probably exaggerates differences between layers. The slab's free faces can set its gap. The melt's height is fixed by an assumed volume for each oxide, which the added thickness mostly repeats.", "note": "This is one small glass. Its step scatters from glass to glass by 0.6 to 1.2 V, depending on the layer, so only the mean of many is a prediction. A state's shares are as the DFT code divides it among the atoms, and another division would give other shares.", "zero_of_the_shifts": "The blank only adds HfO₂ to HfO₂, which should shift nothing, yet its vacuum step lies 0.26 ± 0.05 V from that of the stack with no layer, for an unknown cause. So the zero of these shifts is unsure by about that much, and those from the blank were mostly more negative than the measured ones. This layer's mean shift is negative from the blank and positive from the stack with no layer, so the calculation doesn't show which way it moves a threshold.", "threshold_shift_of_all_cells_V": {"mean": -0.148, "standard_error": 0.063, "cells": 125, "mean_from_the_stack_with_no_layer": 0.108}, "r2SCAN": {"vacuum_step_hafnia_less_silica_eV": -2.63, "slab_gap_eV": 3.162, "highest_filled_state_shares": {"Si": 0.03, "O": 0.95, "Hf": 0.0, "Ta": 0.0, "In": 0.02}, "lowest_empty_state_shares": {"Si": 0.0, "O": 0.38, "Hf": 0.48, "Ta": 0.13, "In": 0.01}, "threshold_shift_V": 1.383, "largest_force_left_eV_per_angstrom": 0.109, "dopants": {"In": {"effective_coordination_number": 3.78, "oxygen_bond_angstrom": 2.028, "share_of_its_oxygens_on_Si": 0.75, "share_of_its_oxygens_on_Hf": 0.12}, "Ta": {"effective_coordination_number": 4.77, "oxygen_bond_angstrom": 1.931, "share_of_its_oxygens_on_Si": 0.28, "share_of_its_oxygens_on_Hf": 0.48}}, "Si_O_Si_bridges": 42, "oxygens_on_one_Si": 12, "O_O_bonds": 0}, "structure_from_the_learned_potentials": {"cell_angstrom": [10.5, 10.5, 30.0], "elements": "Si O O O O O O Si O Si O O Si O Si Si O O O O O O O Si O Si Si Si O Si O O Si O Si O O O Si Si O O O O O O Si Si O O O O O O Si Si O O O O O Si Si O O O O Si O Si O Si Hf O O Hf O O Hf Hf Hf O O Hf O O Hf O O O O O O Hf Hf O O Hf O O O O O O O O Hf O O Hf O O Hf Hf O O Hf O O O O O O Hf O Hf O O O Hf O O O Hf Hf Hf Hf O O O O O Hf Hf O O Ta In O O O O O O O In O O O Ta O O O Ta Ta O O Ta O Ta", "tags": "11101010101011101001100101010110001111101001011000011100110100110100000121111222111222112121221211121112111222122122121122212111121221212121222211111111111111111111111111", "positions_angstrom": [[4.853, 3.964, 13.353], [2.14, 1.263, 12.033], [9.656, 8.151, 14.681], [4.388, 4.452, 6.303], [2.644, 9.046, 11.748], [7.135, 4.186, 6.236], [8.626, 3.14, 9.355], [8.097, 5.47, 6.611], [5.082, 0.244, 14.803], [2.338, 1.19, 6.047], [6.401, 1.358, 10.049], [5.652, 2.505, 7.68], [5.457, 7.891, 9.857], [7.424, 4.628, 10.848], [8.277, 7.975, 13.787], [0.326, 8.301, 8.672], [2.251, 9.176, 19.119], [5.387, 7.601, 8.281], [7.51, 8.94, 7.214], [5.823, 0.037, 12.338], [3.854, 3.948, 14.638], [2.685, 3.723, 8.015], [7.8, 0.941, 7.804], [9.981, 3.123, 10.258], [9.202, 10.196, 5.659], [6.559, 10.485, 10.912], [0.176, 9.542, 5.99], [1.108, 5.092, 11.703], [9.549, 5.746, 5.91], [3.044, 2.513, 11.525], [8.17, 10.235, 11.105], [5.148, 8.707, 6.019], [6.307, 1.23, 8.452], [0.181, 9.492, 7.604], [1.808, 10.234, 12.437], [6.384, 3.926, 13.97], [9.732, 8.494, 9.852], [1.701, 6.546, 11.282], [7.562, 4.489, 9.279], [5.132, 10.328, 6.275], [4.033, 7.356, 10.408], [1.743, 5.409, 6.075], [5.978, 4.854, 8.517], [0.442, 5.174, 13.154], [0.517, 6.892, 7.882], [3.348, 2.136, 9.954], [2.529, 7.812, 10.702], [0.481, 6.482, 6.308], [0.49, 7.967, 5.522], [2.345, 2.781, 5.59], [3.814, 0.568, 5.73], [5.65, 9.471, 10.093], [1.772, 8.433, 9.415], [10.463, 4.636, 10.637], [2.765, 4.144, 6.445], [6.256, 7.944, 6.95], [4.714, 5.388, 12.631], [4.414, 8.418, 15.845], [8.501, 5.274, 8.187], [4.418, 2.711, 12.384], [6.557, 0.323, 5.612], [7.849, 10.387, 6.543], [6.344, 0.018, 13.849], [0.218, 9.929, 11.999], [1.267, 0.123, 5.418], [0.77, 2.439, 9.508], [5.297, 0.058, 7.901], [2.272, 2.344, 8.76], [1.971, 1.234, 7.631], [5.749, 4.013, 7.126], [7.004, 6.656, 6.331], [9.42, 9.198, 11.277], [9.948, 2.208, 24.147], [4.701, 0.202, 20.249], [6.829, 3.992, 20.626], [0.224, 5.803, 20.406], [9.69, 4.022, 20.627], [3.55, 3.957, 24.574], [2.108, 7.456, 23.052], [4.699, 5.705, 24.14], [2.773, 3.993, 19.132], [9.877, 7.73, 20.05], [5.011, 8.573, 18.534], [9.947, 5.708, 24.156], [5.948, 5.706, 22.555], [5.99, 0.455, 24.521], [0.356, 2.265, 20.432], [1.726, 3.903, 20.906], [8.799, 7.459, 24.582], [9.057, 0.222, 17.082], [8.802, 0.464, 24.582], [1.871, 0.526, 20.925], [8.8, 3.956, 24.577], [4.697, 9.203, 24.146], [0.729, 9.216, 20.489], [0.698, 9.201, 22.57], [7.153, 0.422, 20.908], [8.197, 3.862, 18.965], [9.065, 5.726, 15.915], [0.742, 3.959, 24.52], [7.69, 9.128, 19.074], [2.356, 10.162, 13.977], [9.489, 2.379, 18.822], [3.226, 9.204, 22.758], [6.622, 6.352, 18.619], [8.867, 3.509, 14.549], [3.189, 7.311, 19.355], [8.478, 2.209, 22.758], [0.742, 0.458, 24.52], [7.364, 7.458, 23.049], [7.476, 1.208, 13.845], [3.55, 7.456, 24.573], [9.949, 9.207, 24.157], [5.877, 5.911, 20.474], [8.477, 9.21, 22.771], [3.222, 5.706, 22.757], [8.424, 0.583, 18.87], [0.705, 2.207, 22.565], [4.61, 7.589, 20.76], [3.868, 6.466, 17.591], [0.696, 5.711, 22.568], [3.229, 2.205, 22.764], [5.991, 3.963, 24.521], [5.803, 1.972, 20.457], [3.551, 0.454, 24.577], [6.027, 9.095, 20.382], [1.626, 5.782, 18.992], [4.095, 5.285, 19.901], [1.641, 9.546, 16.307], [7.365, 0.459, 23.054], [9.175, 5.688, 18.834], [8.476, 5.709, 22.767], [5.99, 7.452, 24.516], [10.252, 9.706, 15.923], [7.362, 3.959, 23.048], [3.076, 0.666, 19.097], [4.697, 2.206, 24.153], [1.789, 7.402, 20.962], [5.951, 2.212, 22.57], [7.17, 7.434, 20.989], [0.741, 7.458, 24.53], [5.951, 9.202, 22.563], [2.112, 3.956, 23.048], [2.114, 0.455, 23.049], [10.169, 0.792, 14.494], [7.377, 7.877, 16.773], [3.412, 9.995, 15.602], [0.2, 6.2, 14.833], [4.142, 2.517, 19.515], [7.21, 9.148, 14.143], [9.942, 0.286, 20.186], [6.972, 2.03, 18.855], [6.705, 7.291, 10.625], [5.62, 5.768, 15.906], [2.943, 3.96, 17.132], [6.56, 5.94, 12.067], [7.447, 4.005, 17.048], [9.657, 2.377, 11.759], [2.24, 3.911, 11.657], [8.57, 7.495, 18.36], [1.673, 2.175, 18.913], [8.866, 8.054, 12.285], [9.941, 8.174, 17.383], [3.575, 5.232, 15.992], [7.525, 4.789, 15.374], [2.138, 6.212, 15.418], [7.584, 6.491, 13.888], [9.129, 1.992, 13.551], [3.6, 0.532, 17.161], [5.581, 7.452, 17.078]]}, "structure_after_r2SCAN": {"cell_angstrom": [10.5, 10.5, 30.0], "elements": "Si O O O O O O Si O Si O O Si O Si Si O O O O O O O Si O Si Si Si O Si O O Si O Si O O O Si Si O O O O O O Si Si O O O O O O Si Si O O O O O Si Si O O O O Si O Si O Si Hf O O Hf O O Hf Hf Hf O O Hf O O Hf O O O O O O Hf Hf O O Hf O O O O O O O O Hf O O Hf O O Hf Hf O O Hf O O O O O O Hf O Hf O O O Hf O O O Hf Hf Hf Hf O O O O O Hf Hf O O Ta In O O O O O O O In O O O Ta O O O Ta Ta O O Ta O Ta", "tags": "11101010101011101001100101010110001111101001011000011100110100110100000121111222111222112121221211121112111222122122121122212111121221212121222211111111111111111111111111", "positions_angstrom": [[4.709, 3.925, 13.35], [2.068, 1.162, 11.98], [9.508, 8.132, 14.678], [4.388, 4.452, 6.303], [2.562, 8.93, 11.826], [7.135, 4.186, 6.236], [8.571, 3.119, 9.335], [8.097, 5.47, 6.611], [4.967, 0.215, 14.798], [2.338, 1.19, 6.047], [6.372, 1.34, 10.052], [5.652, 2.505, 7.68], [5.396, 7.877, 9.85], [7.399, 4.629, 10.843], [8.139, 7.952, 13.759], [0.326, 8.301, 8.672], [2.021, 9.105, 19.112], [5.387, 7.601, 8.281], [7.51, 8.94, 7.214], [5.72, 0.031, 12.319], [3.674, 3.937, 14.609], [2.685, 3.723, 8.015], [7.8, 0.941, 7.804], [9.932, 3.085, 10.229], [9.202, 10.196, 5.659], [6.476, 10.459, 10.902], [0.176, 9.542, 5.99], [1.022, 5.037, 11.696], [9.549, 5.746, 5.91], [2.952, 2.448, 11.532], [8.081, 10.176, 11.112], [5.148, 8.707, 6.019], [6.307, 1.23, 8.452], [0.181, 9.492, 7.604], [1.71, 10.155, 12.424], [6.225, 3.879, 13.996], [9.694, 8.465, 9.834], [1.657, 6.466, 11.264], [7.55, 4.492, 9.269], [5.132, 10.328, 6.275], [3.984, 7.308, 10.398], [1.743, 5.409, 6.075], [5.978, 4.854, 8.517], [0.317, 5.143, 13.132], [0.517, 6.892, 7.882], [3.323, 2.133, 9.969], [2.48, 7.745, 10.719], [0.481, 6.482, 6.308], [0.49, 7.967, 5.522], [2.345, 2.781, 5.59], [3.814, 0.568, 5.73], [5.544, 9.458, 10.097], [1.745, 8.431, 9.454], [10.396, 4.6, 10.614], [2.765, 4.144, 6.445], [6.256, 7.944, 6.95], [4.598, 5.333, 12.599], [4.204, 8.391, 15.835], [8.501, 5.274, 8.187], [4.306, 2.641, 12.424], [6.557, 0.323, 5.612], [7.849, 10.387, 6.543], [6.234, 0.019, 13.827], [0.125, 9.856, 12.004], [1.267, 0.123, 5.418], [0.75, 2.428, 9.5], [5.297, 0.058, 7.901], [2.272, 2.344, 8.76], [1.971, 1.234, 7.631], [5.749, 4.013, 7.126], [7.004, 6.656, 6.331], [9.333, 9.138, 11.259], [9.664, 2.13, 24.125], [4.472, 0.133, 20.236], [6.594, 3.92, 20.616], [-0.017, 5.724, 20.372], [9.451, 3.938, 20.601], [3.266, 3.879, 24.552], [1.823, 7.378, 23.03], [4.414, 5.628, 24.118], [2.542, 3.908, 19.102], [9.645, 7.657, 20.027], [4.81, 8.554, 18.511], [9.662, 5.63, 24.134], [5.664, 5.628, 22.533], [5.706, 0.377, 24.499], [0.126, 2.176, 20.395], [1.481, 3.825, 20.88], [8.514, 7.381, 24.56], [8.883, 0.168, 17.058], [8.517, 0.386, 24.56], [1.617, 0.454, 20.909], [8.515, 3.878, 24.555], [4.412, 9.125, 24.124], [0.488, 9.139, 20.463], [0.413, 9.123, 22.548], [6.91, 0.341, 20.887], [7.979, 3.784, 18.946], [8.889, 5.712, 15.948], [0.457, 3.881, 24.498], [7.491, 9.053, 19.04], [2.194, 10.134, 13.99], [9.27, 2.306, 18.791], [2.941, 9.126, 22.736], [6.371, 6.307, 18.606], [8.729, 3.542, 14.526], [2.944, 7.231, 19.329], [8.193, 2.131, 22.736], [0.457, 0.38, 24.498], [7.079, 7.38, 23.027], [7.36, 1.214, 13.828], [3.265, 7.378, 24.551], [9.664, 9.129, 24.135], [5.635, 5.833, 20.44], [8.192, 9.132, 22.749], [2.938, 5.628, 22.735], [8.203, 0.511, 18.825], [0.42, 2.129, 22.543], [4.374, 7.511, 20.714], [3.653, 6.435, 17.571], [0.412, 5.633, 22.546], [2.944, 2.127, 22.742], [5.706, 3.885, 24.499], [5.576, 1.899, 20.427], [3.266, 0.376, 24.555], [5.804, 9.021, 20.338], [1.388, 5.699, 18.969], [3.852, 5.214, 19.87], [1.479, 9.627, 16.344], [7.08, 0.381, 23.032], [8.95, 5.618, 18.812], [8.191, 5.631, 22.745], [5.705, 7.374, 24.494], [10.108, 9.714, 15.879], [7.077, 3.881, 23.026], [2.864, 0.583, 19.074], [4.412, 2.128, 24.131], [1.54, 7.323, 20.941], [5.666, 2.134, 22.548], [6.916, 7.364, 20.978], [0.456, 7.38, 24.508], [5.666, 9.124, 22.541], [1.828, 3.878, 23.026], [1.829, 0.377, 23.028], [10.025, 0.813, 14.492], [7.17, 7.822, 16.743], [3.28, 10.006, 15.592], [-0.005, 6.154, 14.8], [3.907, 2.445, 19.518], [7.096, 9.145, 14.119], [9.705, 0.204, 20.151], [6.753, 1.959, 18.836], [6.642, 7.301, 10.645], [5.416, 5.736, 15.902], [2.749, 3.912, 17.115], [6.436, 5.898, 12.026], [7.253, 3.964, 17.031], [9.583, 2.341, 11.735], [2.121, 3.824, 11.718], [8.388, 7.436, 18.292], [1.448, 2.086, 18.88], [8.77, 7.997, 12.274], [9.767, 8.146, 17.367], [3.367, 5.193, 15.973], [7.356, 4.77, 15.366], [1.932, 6.179, 15.416], [7.435, 6.474, 13.884], [9.009, 2.015, 13.524], [3.5, 0.507, 17.18], [5.372, 7.409, 17.067]]}, "run_times": ["melt and quench of 2 cells with the learned potential PET-MAD, 64 runs (170 atoms): 2,376 to 5,275 s each on 4 vCPUs (AMD EPYC, Intel Xeon).", "r²SCAN relaxation, 128 runs (170 atoms): 103 to 959 s each on 16 vCPUs (AMD EPYC, Intel Xeon).", "HSE06 single point, 4 runs (170 atoms): 453 to 756 s each on 16 vCPUs (AMD EPYC, Intel Xeon)."]}